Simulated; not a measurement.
{"formula": "FeTaSe2", "space_group": "P2_1/c", "property": "band gap", "method": {"name": "HSE06, without phonons or spin–orbit coupling", "program": "dft", "known_error": "In our tests HSE06 left no gap in two magnets that are measured to have one of about 1 eV or more."}, "notes": ["The calculation keeps the crystal's symmetry, so it could miss a gap that needs orbitals or charges to order, or atoms to pair.", "Spin–orbit coupling, which is left out, can open a gap in a partly filled 4d or 5d shell.", "The remaining notes are on the crystal's structure and ground state.", "r²SCAN+rVV10 can give a metal moments that are too large, or that the real one lacks, and can choose the wrong order.", "r²SCAN puts the magnetic metals Cr, Fe and Co too low in energy beside many of their compounds, so this crystal's energy above the hull may be too high."], "caution": "The crystal's structure or ground state is in some doubt; see the notes after the results.", "values": {"band_gap_eV": 0.0}, "structure": {"cell": {"a": 7.554, "b": 6.097, "c": 7.866, "beta": 117.56}, "sites": [["Fe", "4e", 0.1191, 0.14, 0.0649], ["Ta", "4e", 0.0293, 0.5329, 0.8303], ["Se", "4e", 0.2254, 0.7521, 0.6523], ["Se", "4e", 0.3077, 0.238, 0.8972]], "relaxed_in": "r²SCAN+rVV10", "starting_structure": "a calculated one from the Alexandria database"}, "ground_state": {"method": "r²SCAN+rVV10", "program": "dft", "energy_above_hull_meV_per_atom": 165, "band_gap_eV": 0.0, "band_gap_with_spin_orbit_eV": 0.0, "magnetic_order": "antiferromagnetic", "kind_of_order_is_decided_in_this_method": false}, "notes_on_the_results": {"notes": ["The bands touch, cross or nearly do, so any gap is under 0.05 eV.", "The band edges aren't followed once the gap has closed, so how far the bands overlap or have crossed is unknown.", "The remaining notes are on the crystal's structure and ground state.", "The magnetic order is undecided, since the lowest states are too close to rank with confidence.", "The ground state's bands, in r²SCAN+rVV10, touch or overlap only slightly, and that functional can close a real gap."]}, "run_times": {"this_property": ["HSE06 single point with band energies, 2 runs (32 atoms, 12 k-points, spin-polarised): 2.4 min (bands at 5 k-points) and 2.5 min (bands at 12 k-points) on 32 vCPUs (Intel Xeon).", "PBEsol+U single point (32 atoms, 4 k-points, spin-polarised): 20 s on 4 vCPUs (Intel Xeon).", "HSE06 single point (32 atoms, 12 k-points, spin-polarised): 76 s on 16 vCPUs (Intel Xeon).", "Together these used 2.9 vCPU-hours."]}}